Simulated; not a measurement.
{"formula": "YAg6Sn6", "space_group": "Immm", "property": "electric field gradients and quadrupole couplings", "method": {"name": "r²SCAN", "program": "dft", "known_error": "In our tests on 74 crystals, 83 quadrupole couplings of various elements lay typically 10% from the measured ones, and within 25% four times in five, though small ones can be far off."}, "notes": ["The gradients are for atoms at rest. Vzz is the tensor's principal value of largest size. A site's number counts its element's sites in the structure's order.", "Spin–orbit coupling is left out, which can move the gradients at and beside Sn. In our tests it moved some heavy elements' by next to nothing, and Bi's in Bi₂Se₃ by over half.", "The remaining notes are on the crystal's structure and ground state.", "r²SCAN puts grey tin, the reference for Sn, about 0.1 eV per atom too far below white tin, the metal (against the real difference in Mehl et al., arXiv:2010.07168). So a metal's formation energy can be about 0.1 eV too high for each Sn atom, as our fit to measured intermetallics also finds, with a wide scatter. That changes its energy above the hull only where elemental Sn is a competing phase."], "caution": "Some of these results are doubtful; see the notes after them.", "values": {"sites": {"Y": {"Vzz_1e21_V_per_m2": 3.18, "asymmetry": 0.05}, "Ag1": {"Vzz_1e21_V_per_m2": -1.73, "asymmetry": 0.07, "Vzz_axis": "along c"}, "Ag2": {"Vzz_1e21_V_per_m2": -1.47, "asymmetry": 0.22, "Vzz_axis": "at 63° to its shortest bond (to Sn)"}, "Sn1": {"Vzz_1e21_V_per_m2": -12.4, "asymmetry": 0.04}, "Sn2": {"Vzz_1e21_V_per_m2": 17.3, "asymmetry": 0.24}, "Sn3": {"Vzz_1e21_V_per_m2": 8.04, "asymmetry": 0.76}}}, "structure": {"cell": {"a": 5.927, "b": 9.487, "c": 10.199}, "sites": [["Y", "2a", 0, 0, 0], ["Ag", "4h", 0, 0.2365, 0.5], ["Ag", "8k", 0.25, 0.25, 0.25], ["Sn", "4g", 0, 0.3456, 0], ["Sn", "4i", 0, 0, 0.3216], ["Sn", "4j", 0.5, 0, 0.154]], "relaxed_in": "r²SCAN", "starting_structure": "a calculated one from the Alexandria database"}, "ground_state": {"method": "r²SCAN", "program": "dft", "energy_above_hull_meV_per_atom": 104, "magnetic_order": "none"}, "notes_on_the_results": {"notes": ["At Ag1, a coarser mesh of k-points changes the gradient by 12%.", "At Ag2, a coarser mesh of k-points changes the gradient by 13%.", "By Löwdin's projections, Ag1's d orbitals hold 9.80 electrons, and dxy + dx²−y² − (dxz + dyz)/2 − dz² is −0.01, with z along the axis of Vzz; Ag2's d orbitals hold 9.81 electrons, and dxy + dx²−y² − (dxz + dyz)/2 − dz² is −0.01, with z along the axis of Vzz. These counts move charge from anions to cations, so they compare only between sites with like neighbours, and to about 0.03 electron. A positive imbalance makes Vzz more positive, but uneven p orbitals, which aren't counted, often outweigh it.", "At Y, Sn1, Sn2 and Sn3, a coarser mesh of k-points may change the gradient by up to a quarter, or by 0.04 × 10²¹ V/m² where it is small."]}, "run_times": {"this_property": ["r²SCAN single point with electric field gradients, 2 runs (13 atoms): 13 s (320 k-points) and 23 s (720 k-points) on 16 vCPUs (Intel Xeon).", "r²SCAN single point (13 atoms, 320 k-points): 11 s on 16 vCPUs (AMD EPYC).", "Together these used 13 vCPU-minutes."]}}